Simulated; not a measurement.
{"formula": "SrLa2Zn", "space_group": "P4/mmm", "property": "electric field gradients and quadrupole couplings", "method": {"name": "r²SCAN", "program": "dft", "known_error": "In our tests on 74 crystals, 83 quadrupole couplings of various elements lay typically 10% from the measured ones, and within 25% four times in five, though small ones can be far off."}, "notes": ["The gradients are for atoms at rest. Vzz is the tensor's principal value of largest size. A coupling is the size of eQVzz/h, for the isotope's tabulated quadrupole moment Q (Stone, IAEA, INDC(NDS)-0833, 2021)."], "caution": "Some of these results are doubtful; see the notes after them.", "structure": {"cell": {"a": 3.904, "c": 9.732}, "sites": [["Sr", "1a", 0, 0, 0], ["La", "2h", 0.5, 0.5, 0.337], ["Zn", "1b", 0, 0, 0.5]], "relaxed_in": "r²SCAN", "starting_structure": "a calculated one from the Alexandria database"}, "values": {"sites": {"Sr": {"Vzz_1e21_V_per_m2": -2.27, "asymmetry": 0.0, "isotope": "87Sr", "quadrupole_coupling_size_MHz": 16.7, "highest_NQR_line_MHz": 2.79}, "La": {"Vzz_1e21_V_per_m2": 10.1, "asymmetry": 0.0, "Vzz_axis": "along c (towards a neighbouring La)", "isotope": "139La", "quadrupole_coupling_size_MHz": 50.1, "highest_NQR_line_MHz": 10.7}, "Zn": {"Vzz_1e21_V_per_m2": 1.23, "asymmetry": 0.0, "isotope": "67Zn", "quadrupole_coupling_size_MHz": 3.61, "highest_NQR_line_MHz": 1.08}}}, "ground_state": {"method": "r²SCAN", "program": "dft", "energy_above_hull_meV_per_atom": 73, "magnetic_order": "none"}, "notes_on_the_results": {"notes": ["At Sr and Zn, a coarser mesh of k-points may change the gradient by up to a quarter, or by 0.04 × 10²¹ V/m² where it is small."]}, "run_times": {"this_property": ["r²SCAN single point with electric field gradients (4 atoms, 6,400 k-points): 12 s on 16 vCPUs (AMD EPYC).", "r²SCAN single point with electric field gradients (4 atoms, 2,700 k-points): 33 s on 4 vCPUs (AMD EPYC).", "Together these used 5.4 vCPU-minutes."]}}